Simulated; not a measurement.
{"formula": "Eu2Mg3H10", "space_group": "C2/m", "property": "magnetic ordering temperature, exchange couplings and magnons", "method": {"name": "r²SCAN+U (U = 5.4 eV on Eu) linear response, with a classical Monte Carlo", "program": "The DFT code and UppASD 6.0.2", "known_error": "It gave 0.5 to 2.9 times the measured one, and came within a quarter for none."}, "notes": ["The spins are turned slightly, with all the electrons free to relax, and the energy is mapped on E = −Σ J e·e over pairs of unit vectors, so a positive J favours parallel spins.", "The Curie–Weiss temperature is much rougher than an ordering temperature, and can have the wrong sign where couplings compete.", "A coupling's neighbours are the number of such pairs that an atom of its first site has, on average.", "With the same couplings, quantum spins S would have mean-field and Curie–Weiss temperatures (S + 1)/S times as large as these classical ones.", "The model leaves out the spins' dipolar energy, which matters where they order at a few kelvin.", "With a U the couplings and magnons may still be too strong. Classical spins order too low, which can hide that in the temperature.", "An element's sites are numbered as they come in the structure.", "The remaining notes are on the crystal's structure and ground state.", "The measured crystal that matches it was made under high pressure, and may be only metastable at normal pressure.", "r²SCAN can make the volume of a compound of divalent Eu 5% too small.", "r²SCAN puts europium's filled 4f states too high, so the real gap may be much wider than r²SCAN's.", "r²SCAN can choose the wrong magnetic order, or give one to a crystal that really has none."], "values": {"curie_temperature_K": 17, "mean_field_temperature_K": 27, "curie_weiss_temperature_K": 25, "model_keeps_the_order": true, "magnon_bandwidth_meV": 3.5, "spin_wave_stiffness_meV_Å2": 4.5, "exchange_stiffness_pJ_per_m": 0.15, "mean_spins_with_what_they_induce_μB": {"Eu1": 7.0, "Eu2": 7.0}, "chief_couplings": [{"pair": "Eu2–Eu2", "distance_Å": 3.73, "neighbours": 2, "J_meV": 1.94}, {"pair": "Eu2–Eu2", "distance_Å": 5.62, "neighbours": 2, "J_meV": 0.45}, {"pair": "Eu2–Eu2", "distance_Å": 5.76, "neighbours": 2, "J_meV": 0.56}, {"pair": "Eu1–Eu2", "distance_Å": 3.98, "neighbours": 1, "J_meV": 0.39}, {"pair": "Eu1–Eu2", "distance_Å": 4.04, "neighbours": 1, "J_meV": 0.85}, {"pair": "Eu1–Eu2", "distance_Å": 4.04, "neighbours": 2, "J_meV": 0.62}, {"pair": "Eu1–Eu1", "distance_Å": 4.18, "neighbours": 1, "J_meV": 0.46}, {"pair": "Eu1–Eu1", "distance_Å": 5.68, "neighbours": 2, "J_meV": 0.61}]}, "structure": {"cell": {"a": 17.378, "b": 5.62, "c": 7.246, "beta": 110.93}, "sites": [["Eu", "4i", 0.1165, 0, 0.722], ["Eu", "4i", 0.2231, 0, 0.3186], ["Mg", "4g", 0, 0.2415, 0], ["Mg", "4i", 0.3245, 0, 0.9755], ["Mg", "4i", 0.4248, 0, 0.5524], ["H", "4e", 0.25, 0.25, 0], ["H", "4h", 0, 0.2642, 0.5], ["H", "4i", 0.0118, 0, 0.1919], ["H", "4i", 0.2598, 0, 0.7019], ["H", "4i", 0.3638, 0, 0.2579], ["H", "4i", 0.4808, 0, 0.823], ["H", "8j", 0.1151, 0.2244, 0.0337], ["H", "8j", 0.1542, 0.2526, 0.4817]], "relaxed_in": "r²SCAN", "starting_structure": "a calculated one from the Materials Project"}, "ground_state": {"method": "r²SCAN", "program": "dft", "energy_above_hull_meV_per_atom": 14, "magnetic_order": "ferromagnetic"}, "notes_on_the_results": {"notes": ["Europium's couplings are weak, so they can be sensitive to the PAW data, to the U, and to the orbitals on which that acts, which here are orthogonalised pseudo-atomic ones.", "In this calculation it is an insulator.", "All of one atom's couplings add up to: Eu1 +4.69, Eu2 +8.30 meV. The model fades them out between 7 and 14 Å, and each sum is of the faded ones, though the chief couplings are given whole.", "In the model this order is stable against every small turn, so no spiral, canting or other order lies lower.", "The magnons are from linear spin-wave theory without anisotropy. Their stiffness is the geometric mean of three principal values that run from 1.9 to 7.3 meV Å².", "The response is on a k-mesh of 60 points, with a smearing of 0.05 eV."]}, "run_times": {"this_property": ["r²SCAN+U single point (30 atoms, 48 k-points, spin-polarised, light settings): 11 s on 16 vCPUs (AMD EPYC).", "r²SCAN+U single point with exchange couplings (30 atoms, 60 k-points, spin-polarised): 3.5 min on 8 vCPUs (Intel Xeon).", "UppASD, classical Heisenberg Monte Carlo temperature scan with the model's ground state and spin waves (4 spins and 277 couplings per cell, supercells of some thousands of spins): 1.7 min on 2 vCPUs (AMD EPYC).", "Together these used 35 vCPU-minutes."]}}